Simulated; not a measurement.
{"molecule": "SiMe3(NiPr2)", "what": "The cross section and rate for the ionisation of (diisopropylamino)trimethylsilane by electrons, with its polarisability, in the gas", "formula": "C9H23NSi", "ligands": {"Me": "methyl", "NiPr2": "diisopropylamido"}, "about": "Each species is calculated as one molecule in vacuum, in its lowest form found. Molecules are chosen to fill series, and some have never been made.", "series": ["The ions of MMe3(NiPr2), in the gas", "The ions of Si(NiPr2)X3, in the gas", "The ions of SiMe3X, in the gas", "The ions of SiMeₙ(NiPr2), in the gas"], "method": {"structure": "The lowest form found of the neutral, a singlet, from starts that the learned potential OrbMol-v2 proposed. It was relaxed in ωB97X-D3(BJ), in PySCF.", "cross_section": "The binary-encounter-Bethe (BEB) model of Kim and Rudd (Phys. Rev. A 50, 3954), a formula with no fitted constant, on the binding and kinetic energies of Hartree–Fock orbitals from PySCF 2.15.1. Those are in def2-TZVP. The level with the largest share (99%) of the orbital that ωB97X-D3(BJ)'s ion lacks is moved to ωB97M-V's vertical ionisation energy, as is any that lies above that, and the others keep Hartree–Fock's energies, which are often too deep. The rates depend strongly on those levels, so they're rougher than the peak. It's the total over all the ions that a collision gives, but leaves out excitation followed by autoionisation. Orbitals of like energies are listed together. Atoms beyond Ne have that basis uncontracted, and SBKJC core potentials, after Huo and Kim (Chem. Phys. Lett. 319, 576). Ionisation from those cores is left out.", "on_G₀W₀'s_levels": "The same sum, on ωB97X-D3(BJ)'s orbitals in that basis, with their binding energies from PySCF's G₀W₀ (density-fitted, by analytic continuation), and with no level moved. Each estimates a band of the photoelectron spectrum, without spin–orbit coupling, though beyond about 20 eV a real band often breaks up into satellites. Levels that DFT puts deeper than 40 eV only keep DFT's energies, and are marked so. A level's make-up is Löwdin's, in the free atoms' orbitals.", "dipole_and_polarisability": "ωB97M-V without its VV10 term, in PySCF, with all electrons in x2c-TZVPPall and diffuse functions. The polarisability is the electronic part alone, from the dipole in small static fields."}, "checks_against_measurements": ["On 13 measured peak cross sections of main-group molecules (etchants, CO2 and halides of Si, Ga, Ge and Sn), BEB on Hartree–Fock's levels is off by a mean of 1.54 Å² (20.6%), and it misses the limits that were set beforehand (20% in values, 50% in their differences, and 85% of those with the right sign). Its mean signed error is -9.8%, and its largest is 3.71 Å². Its differences between related molecules are 38% off, and 10 of the 11 that are clearly not zero have the right sign. On those 13, BEB on G₀W₀'s levels is off by 22.7%, and misses the limits too. On 7 more (alcohols, oxides of nitrogen and C2H2), which are too few to judge, the two are off by 12.5% and 20.6%, or 16.1% and 19.5% with a rough value for SiMe4.", "The rates, and the cross sections away from the peak, aren't checked.", "On 240 measured photoelectron bands up to 20 eV, of 50 small closed-shell molecules with no metal (matched in order), G₀W₀ is off by a mean of 0.24 eV (1.6%) and at most 1.0 eV, which passes the limit of 3% that was set beforehand. On 58 measured first bands of closed shells, many with heavy atoms, G₀W₀ is off by a mean of 0.15 eV (1.3%) and at most 0.5 eV, which passes the limit of 3% that was set beforehand. Radicals' aren't checked.", "On 16 measured polarisabilities (of hydrides, halides, three metallocenes and OsO4), ωB97M-V is off by a mean of 0.31 Å³ (3.6%), which passes the limit of 6% that was set beforehand, as do its trends. It had no case like this one, so this counts as unchecked."], "vertical_ionisation_energy_eV": {"ωB97M-V": 7.67, "PBE0-D3(BJ)": 7.42, "r²SCAN-D4": 7.31, "B2GP-PLYP-D3(BJ)": 7.63}, "Hartree–Fock_orbitals_[binding_eV,kinetic_eV,electrons]": [[9.1, 45.3, 2, "moved to the ionisation energy"], [11.6, 29.7, 4], [11.8, 35.6, 2], [12.5, 34.3, 2], [12.9, 34.0, 2], [13.6, 31.5, 6], [14.3, 27.0, 8], [14.5, 26.4, 2], [15.1, 25.5, 8], [15.4, 25.0, 2], [16.0, 27.4, 4], [16.4, 24.9, 2], [17.3, 27.0, 2], [18.1, 28.4, 2], [20.6, 34.5, 2], [22.1, 34.9, 2], [24.9, 33.9, 6], [25.4, 34.0, 2], [25.9, 31.2, 2], [26.9, 36.9, 2], [28.7, 36.0, 2], [32.5, 43.2, 2], [305.1, 435.9, 18], [422.1, 601.8, 2]], "BEB_cross_section_Å²": {"8 eV": 0.0632, "10 eV": 0.467, "12 eV": 0.931, "15 eV": 3.02, "20 eV": 9.7, "30 eV": 19.6, "50 eV": 28.0, "70 eV": 29.8, "100 eV": 29.0, "200 eV": 22.9, "500 eV": 13.3, "1000 eV": 8.05}, "its_peak": {"eV": 74, "Å²": 29.8}, "BEB_rate_coefficient_for_Maxwellian_electrons_m³_per_s": {"kT = 2 eV": {"value": 7.1e-16, "with_the_methods'_highest_and_lowest_ionisation_energies": [7.1e-16, 8.4e-16]}, "kT = 3 eV": {"value": 5.3e-15, "with_the_methods'_highest_and_lowest_ionisation_energies": [5.3e-15, 5.7e-15]}, "kT = 5 eV": {"value": 3.5e-14, "with_the_methods'_highest_and_lowest_ionisation_energies": [3.5e-14, 3.6e-14]}, "kT = 10 eV": {"value": 1.9e-13, "with_the_methods'_highest_and_lowest_ionisation_energies": [1.9e-13, 2e-13]}}, "on_G₀W₀'s_levels": {"G₀W₀_levels_[binding_eV,kinetic_eV,electrons,make-up]": [[8.0, 46.6, 2, "66% N 2p, 24% C 2p"], [10.7, 30.4, 4, "66% C 2p"], [11.0, 36.2, 2, "46% C 2p, 30% H 1s"], [11.7, 34.7, 2, "53% C 2p, 37% H 1s"], [12.0, 34.6, 2, "73% C 2p, 24% H 1s"], [12.6, 32.2, 4, "55% C 2p, 30% H 1s"], [12.8, 32.5, 2, "55% C 2p, 30% H 1s"], [13.4, 27.7, 8, "60% C 2p, 38% H 1s"], [13.6, 27.0, 2, "61% C 2p, 36% H 1s"], [14.2, 26.1, 8, "61% C 2p, 32% H 1s"], [14.4, 25.2, 2, "58% C 2p, 30% H 1s"], [14.8, 27.8, 4, "62% C 2p, 24% H 1s"], [15.2, 25.1, 2, "64% C 2p, 22% H 1s"], [15.9, 27.3, 2, "56% C 2p"], [16.6, 29.5, 2, "55% C 2p"], [18.4, 34.6, 2, "29% C 2p, 25% H 1s"], [19.8, 35.6, 2, "29% C 2s, 28% H 1s"], [21.9, 34.8, 6, "50% C 2s, 37% H 1s"], [22.5, 33.8, 4, "46% C 2s, 32% H 1s"], [23.3, 36.2, 2, "40% C 2s, 23% H 1s"], [24.8, 36.9, 2, "61% C 2s, 21% H 1s"], [27.5, 43.4, 2, "36% N 2s, 33% C 2s"], [279.2, 435.5, 18, "99% C 1s", "DFT's"], [391.1, 601.3, 2, "100% N 1s", "DFT's"]], "BEB_cross_section_Å²": {"8 eV": 0.00262, "10 eV": 0.36, "12 eV": 1.12, "15 eV": 4.35, "20 eV": 12.2, "30 eV": 23.3, "50 eV": 32.0, "70 eV": 33.6, "100 eV": 32.4, "200 eV": 25.2, "500 eV": 14.6, "1000 eV": 8.79}, "its_peak": {"eV": 71, "Å²": 33.6}, "BEB_rate_coefficient_for_Maxwellian_electrons_m³_per_s": {"kT = 2 eV": 8.1e-16, "kT = 3 eV": 6.5e-15, "kT = 5 eV": 4.3e-14, "kT = 10 eV": 2.3e-13}, "agreement": "Its first level, at 7.98 eV, is 4% above ωB97M-V's vertical ionisation energy. Its peak is 13% above that on Hartree–Fock's levels, and its rate at kT = 3 eV is 23% above theirs."}, "in_ωB97M-V": {"dipole_moment_D": 0.51, "mean_polarisability_Å³": 21.5}, "atoms_in_ωB97X-D3(BJ)_Å": "Si 0.000 0.000 0.000; C 1.753 -0.592 -0.322; H 2.276 -0.823 0.620; H 1.714 -1.517 -0.921; H 2.360 0.133 -0.884; C -0.700 0.593 -1.640; H -0.130 1.456 -2.022; H -1.752 0.903 -1.545; H -0.648 -0.203 -2.401; C -0.987 -1.497 0.545; H -0.546 -1.969 1.437; H -2.045 -1.283 0.757; H -0.960 -2.238 -0.271; C -2.413 1.754 1.376; C -1.078 1.574 2.109; C -1.195 0.582 3.271; N 0.031 1.247 1.204; C 1.076 2.272 1.083; C 1.856 2.452 2.391; C 0.553 3.611 0.545; H -3.205 2.071 2.074; H -2.322 2.515 0.587; H -2.744 0.816 0.905; H -0.840 2.549 2.561; H -1.492 -0.417 2.921; H -0.228 0.487 3.789; H -1.949 0.921 4.000; H 1.795 1.895 0.339; H 2.274 1.489 2.721; H 2.683 3.168 2.260; H 1.210 2.838 3.197; H -0.150 4.087 1.247; H 1.384 4.317 0.384; H 0.031 3.467 -0.414", "run_times": ["ωB97X-D3(BJ) relaxations of a neutral species, with its vibrations, and its single points in four functionals and with spin–orbit coupling, and its ions at that structure, its Hartree–Fock orbitals and its dipole in small fields, in PySCF (34 atoms): 1,456 s on 16 vCPUs (AMD EPYC).", "ωB97X-D3(BJ) single points of a neutral and its cation, with the neutral's Hartree–Fock orbitals and G0W0 levels, in PySCF (34 atoms): 349 s on 16 vCPUs (AMD EPYC)."]}